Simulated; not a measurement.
{"formula": "C16H12O2S", "space_group": "P-1", "property": "electric field gradients and quadrupole couplings", "method": {"name": "r²SCAN+rVV10", "program": "dft", "known_error": "In our tests on 74 crystals, 83 quadrupole couplings of various elements lay typically 10% from the measured ones, and within 25% four times in five, though small ones can be far off."}, "notes": ["The gradients are for atoms at rest. Vzz is the tensor's principal value of largest size. A coupling is the size of eQVzz/h, for the isotope's tabulated quadrupole moment Q (Stone, IAEA, INDC(NDS)-0833, 2021). A site's number counts its element's sites in the structure's order.", "Our tests had no ²H. Where water or a CH₃, NH₃ or NH₄ group turns, a measured coupling is an average, and can be far smaller.", "The remaining notes are on the crystal's structure and ground state.", "In a crystal of molecules, the gap in r²SCAN+rVV10 was typically 35 to 45% narrower than by G₀W₀ in our tests."], "values": {"sites": {"C1": {"Vzz_1e21_V_per_m2": 3.07, "asymmetry": 0.19}, "C2": {"Vzz_1e21_V_per_m2": 2.98, "asymmetry": 0.11}, "C3": {"Vzz_1e21_V_per_m2": 3.17, "asymmetry": 0.21}, "C4": {"Vzz_1e21_V_per_m2": -2.12, "asymmetry": 0.26}, "C5": {"Vzz_1e21_V_per_m2": 3.0, "asymmetry": 0.08}, "C6": {"Vzz_1e21_V_per_m2": 3.59, "asymmetry": 0.01}, "C7": {"Vzz_1e21_V_per_m2": 3.38, "asymmetry": 0.24}, "C8": {"Vzz_1e21_V_per_m2": 2.74, "asymmetry": 0.23}, "C9": {"Vzz_1e21_V_per_m2": 3.06, "asymmetry": 0.28}, "C10": {"Vzz_1e21_V_per_m2": 2.85, "asymmetry": 0.2}, "C11": {"Vzz_1e21_V_per_m2": 3.23, "asymmetry": 0.12}, "C12": {"Vzz_1e21_V_per_m2": 3.13, "asymmetry": 0.18}, "C13": {"Vzz_1e21_V_per_m2": 2.54, "asymmetry": 0.38}, "C14": {"Vzz_1e21_V_per_m2": -2.0, "asymmetry": 0.24}, "C15": {"Vzz_1e21_V_per_m2": 3.19, "asymmetry": 0.16}, "C16": {"Vzz_1e21_V_per_m2": 2.94, "asymmetry": 0.32}, "H1": {"Vzz_1e21_V_per_m2": 2.85, "asymmetry": 0.06, "isotope": "2H", "quadrupole_coupling_size_MHz": 0.197, "highest_NQR_line_MHz": 0.151}, "H2": {"Vzz_1e21_V_per_m2": 2.86, "asymmetry": 0.06, "isotope": "2H", "quadrupole_coupling_size_MHz": 0.198, "highest_NQR_line_MHz": 0.151}, "H3": {"Vzz_1e21_V_per_m2": 2.84, "asymmetry": 0.07, "isotope": "2H", "quadrupole_coupling_size_MHz": 0.197, "highest_NQR_line_MHz": 0.151}, "H4": {"Vzz_1e21_V_per_m2": 2.91, "asymmetry": 0.07, "isotope": "2H", "quadrupole_coupling_size_MHz": 0.201, "highest_NQR_line_MHz": 0.154}, "H5": {"Vzz_1e21_V_per_m2": 2.86, "asymmetry": 0.07, "isotope": "2H", "quadrupole_coupling_size_MHz": 0.198, "highest_NQR_line_MHz": 0.152}, "H6": {"Vzz_1e21_V_per_m2": 2.78, "asymmetry": 0.06, "isotope": "2H", "quadrupole_coupling_size_MHz": 0.192, "highest_NQR_line_MHz": 0.147}, "H7": {"Vzz_1e21_V_per_m2": 2.89, "asymmetry": 0.05, "isotope": "2H", "quadrupole_coupling_size_MHz": 0.199, "highest_NQR_line_MHz": 0.152}, "H8": {"Vzz_1e21_V_per_m2": 2.91, "asymmetry": 0.05, "isotope": "2H", "quadrupole_coupling_size_MHz": 0.201, "highest_NQR_line_MHz": 0.153}, "H9": {"Vzz_1e21_V_per_m2": 2.85, "asymmetry": 0.07, "isotope": "2H", "quadrupole_coupling_size_MHz": 0.197, "highest_NQR_line_MHz": 0.151}, "H10": {"Vzz_1e21_V_per_m2": 2.91, "asymmetry": 0.06, "isotope": "2H", "quadrupole_coupling_size_MHz": 0.201, "highest_NQR_line_MHz": 0.154}, "H11": {"Vzz_1e21_V_per_m2": 2.9, "asymmetry": 0.04, "isotope": "2H", "quadrupole_coupling_size_MHz": 0.2, "highest_NQR_line_MHz": 0.152}, "H12": {"Vzz_1e21_V_per_m2": 2.87, "asymmetry": 0.06, "isotope": "2H", "quadrupole_coupling_size_MHz": 0.198, "highest_NQR_line_MHz": 0.152}, "O1": {"Vzz_1e21_V_per_m2": 12.1, "asymmetry": 0.14, "Vzz_axis": "towards a neighbouring S", "isotope": "17O", "quadrupole_coupling_size_MHz": 7.47, "highest_NQR_line_MHz": 2.23}, "O2": {"Vzz_1e21_V_per_m2": 12.2, "asymmetry": 0.16, "Vzz_axis": "towards a neighbouring S", "isotope": "17O", "quadrupole_coupling_size_MHz": 7.52, "highest_NQR_line_MHz": 2.25}, "S": {"Vzz_1e21_V_per_m2": -1.15, "asymmetry": 0.19, "isotope": "33S", "quadrupole_coupling_size_MHz": 1.93, "highest_NQR_line_MHz": 0.969}}}, "structure": {"cell": {"a": 7.509, "b": 9.372, "c": 9.352, "alpha": 86.83, "beta": 75.39, "gamma": 70.28}, "sites": [["C", "2i", 0.0133, 0.0715, 0.2965], ["C", "2i", 0.0588, 0.2642, 0.4907], ["C", "2i", 0.1171, 0.6973, 0.5501], ["C", "2i", 0.137, 0.7945, 0.6477], ["C", "2i", 0.1868, 0.0341, 0.3395], ["C", "2i", 0.2092, 0.1305, 0.4363], ["C", "2i", 0.2052, 0.5447, 0.157], ["C", "2i", 0.2176, 0.6876, 0.1449], ["C", "2i", 0.2317, 0.3061, 0.0455], ["C", "2i", 0.2415, 0.4542, 0.0304], ["C", "2i", 0.2646, 0.7466, 1.0048], ["C", "2i", 0.2712, 0.2154, 0.9235], ["C", "2i", 0.2935, 0.5107, 0.886], ["C", "2i", 0.3019, 0.6607, 0.8788], ["C", "2i", 0.3237, 0.2702, 0.7815], ["C", "2i", 0.3357, 0.4135, 0.7624], ["H", "2i", -0.0087, -0.0018, 0.2219], ["H", "2i", 0.0789, 0.3382, 0.5658], ["H", "2i", 0.1712, 0.4964, 0.2644], ["H", "2i", 0.1923, 0.7545, 0.2432], ["H", "2i", 0.1944, 0.2656, 0.1561], ["H", "2i", 0.2373, 0.5954, 0.505], ["H", "2i", 0.2757, 0.8591, 0.994], ["H", "2i", 0.2647, 0.1015, 0.9345], ["H", "2i", 0.3058, 0.9307, 0.2969], ["H", "2i", 0.3458, 0.1016, 0.4679], ["H", "2i", 0.3572, 0.1973, 0.6854], ["H", "2i", 0.3835, 0.4492, 0.6519], ["O", "2i", 0.3715, 0.8933, 0.7422], ["O", "2i", 0.4883, 0.3544, 0.3978], ["S", "2i", 0.3534, 0.7506, 0.7088]], "relaxed_in": "r²SCAN+rVV10", "starting_structure": "a measured one from the Crystallography Open Database"}, "ground_state": {"method": "r²SCAN+rVV10", "program": "dft", "energy_above_hull_meV_per_atom": 203, "magnetic_order": "none"}, "notes_on_the_results": {"notes": ["By Löwdin's projections, O1's p orbital along the axis of Vzz holds 1.45 electrons, and the two across it 1.76 each on average; O2's p orbital along the axis of Vzz holds 1.45 electrons, and the two across it 1.76 each on average. These counts move charge from anions to cations, so they compare only between sites with like neighbours, and to about 0.03 electron. In our tests such counts followed large changes of a gradient, but not always those of about 10%.", "The remaining notes are on the crystal's structure and ground state.", "Its volume ends 7% smaller than in the measured structure from which it began. The calculation leaves out thermal and zero-point expansion."]}, "run_times": {"this_property": ["r²SCAN+rVV10 single point with electric field gradients (62 atoms, 75 k-points): 16 s on 16 vCPUs (AMD EPYC).", "r²SCAN+rVV10 single point (62 atoms, 75 k-points): 59 s on 16 vCPUs (Intel Xeon).", "Together these used 20 vCPU-minutes."]}}